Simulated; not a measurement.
{"formula": "Zr2Fe2Co15", "space_group": "R-3m", "property": "magnetocrystalline anisotropy and orbital moments", "method": {"name": "r²SCAN with spin–orbit coupling, in the projected form, by second variation, summed by tetrahedra, without the spins' canting", "program": "dft", "known_error": "On 20 ferromagnetic metals in our tests, given their measured structures and orders, it had the measured easy direction for 16 and the anisotropy constant within a factor of two for 10, but another order can reverse its sign. r²SCAN has no unique form for spins that can tilt. On 60 random magnets with small cells, in the DFT code but with smearing, older PAW data and coarser k-meshes, the spin–orbit part in its multicollinear form, which we trust less, differed from the projected form's by a median of 21%, and had the other sign for 6."}, "notes": ["The anisotropy field is 2K/M, the magnetic hardness is √(K/μ₀M²), and the bound on the energy product is for a coercivity as large as that field.", "The anisotropy is for 0 K, and includes the dipolar energy. We haven't tested the orbital moments against measurements.", "An element's sites are numbered as they come in the structure.", "The remaining notes are on the crystal's structure and ground state.", "r²SCAN puts the magnetic metals Cr, Fe and Co too low in energy beside many of their compounds, so one that has been made can seem unstable, most of all where that element is among its competing phases.", "r²SCAN can give a metal moments that are too large, or that the real one lacks, and can choose the wrong order."], "values": {"anisotropy_constant_MJ_per_m3": 1.68, "anisotropy_energy_meV_per_magnetic_atom": 0.14, "easy_axis": "c", "direction_is_clear_of_the_k_point_error": true, "anisotropy_field_T": 2.9, "magnetic_hardness_parameter": 0.99, "bound_on_the_energy_product_kJ_per_m3": 431, "spin_magnetisation_T": 1.47, "orbital_moments_μB": {"spins along c": {"Zr": -0.035, "Fe": 0.06, "Co1": 0.078, "Co2": 0.093, "Co3": 0.082}, "spins along a": {"Zr": -0.03, "Fe": 0.061, "Co1": 0.071, "Co2": 0.078, "Co3": 0.081}}}, "structure": {"cell": {"a": 8.172, "c": 11.972}, "sites": [["Zr", "6c", 0, 0, 0.3471], ["Fe", "6c", 0, 0, 0.0998], ["Co", "9d", 0.5, 0, 0.5], ["Co", "18f", 0.2917, 0, 0], ["Co", "18h", 0.1635, 0.8365, 0.4827]], "relaxed_in": "r²SCAN", "starting_structure": "a calculated one from the Alexandria database"}, "ground_state": {"method": "r²SCAN", "program": "dft", "energy_above_hull_meV_per_atom": 55, "magnetic_order": "ferromagnetic"}, "notes_on_the_results": {"notes": ["Spin–orbit coupling is added to the collinear state by second variation. In r²SCAN the spin moments within atomic spheres are Zr −0.49, Fe 2.92, Co1 1.85, Co2 1.84, Co3 1.78 μB. The magnetic atoms are taken to be those of Fe, Co1, Co2 and Co3.", "The easy axis is c. Spins at right angles to it, along a, cost 0.142 meV per magnetic atom more, so K = 1.68 MJ/m³, to within about 0.12 from the k-points and how they are summed.", "In meV per magnetic atom, the energy along a less that along c is made of +0.120 from spin–orbit coupling in second variation with smearing, +0.020 from removing the smearing and +0.002 from the dipolar fields between the atoms (without a sample's shape). Half the change in each element's spin–orbit energy is Zr +0.008, Fe −0.002, Co +0.112. That splits what two elements cause together equally between them, and would add up to the first part if second order were exact.", "Orbital moments are means over a site's atoms, projected on orthogonalised (Löwdin) atomic orbitals, in second variation, and positive where parallel to the atom's spin.", "The dipolar part is summed over the spin density of the run without spin–orbit coupling. It leaves out each atom's field on itself, taking an atom to be all the points that lie nearest to it.", "In its projected form, r²SCAN sees the spin density only along the direction that is being tested, so a tilt of the spins away from that direction has no exchange field. Symmetry lets the spins cant when they lie along some of these directions. The projected form leaves out the energy of that canting, which can exceed the whole anisotropy, and reverse its sign.", "The finest k-mesh has 4,725 points. The directions' energies are summed on it by tetrahedra, which have no smearing but converge more slowly with the k-mesh. The density, the spin and orbital moments and the elements' shares have a Gaussian smearing of 0.1 eV. The PAW data and the cutoff, of 561 eV, are the defaults of the DFT code."]}, "run_times": {"this_property": ["r²SCAN single point (19 atoms, 175 k-points, spin-polarised): 98 s on 8 vCPUs (Intel Xeon).", "NumPy and SciPy, dipolar sum over the spin density: 18 s on 8 vCPUs (Intel Xeon).", "r²SCAN single point with force-theorem magnetic anisotropy, continued from the converged state, 2 runs (19 atoms, 175 k-points, spin-polarised): 16 min (1,400-point k-mesh for the non-self-consistent bands) and 27 min (4,725-point k-mesh for the non-self-consistent bands) on 8 vCPUs (Intel Xeon).", "Together these used 5.9 vCPU-hours."]}}